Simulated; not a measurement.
{"formula": "AuS2Br", "space_group": "C222_1", "property": "relaxed structure and formation energy", "method": {"name": "r²SCAN+rVV10", "program": "dft", "known_error": "On layered crystals in our tests, it missed measured formation enthalpies by 0.08 eV per atom and volumes by 1.9% on average. Its competing phases and elements may have used any of our builds. Put on one zero, their energies agreed within 0.13 meV per atom in nine of ten, but about one magnetic run in fifty ended in another state."}, "notes": ["A learned potential took the relaxation's first steps, and DFT finished it. No distortion of lower symmetry was looked for, except any that an order of spins or orbitals brings, so the crystal may be unstable against one.", "The values with spin–orbit coupling rest on a further run, with no atom moved. All the others leave it out.", "The hull is built from a list of measured and predicted phases of these elements, in the same method. Most of those were relaxed by a learned potential and then loosely by DFT, which in a few left the potential's cell as it was.", "In our tests the cohesive energies of 22 transition metals missed by 0.4 eV per atom on average, and a compound carries its elements' errors in proportion.", "The formation energy is relative to fcc Au, orthorhombic S₈ and solid Br₂.", "Our list of phases has no other structure of this formula, so none was compared."], "caution": "Some of these results are doubtful; see the notes after them.", "structure": {"cell": {"a": 8.433, "b": 11.731, "c": 4.182}, "sites": [["Au", "4a", 0.2175, 0, 0], ["S", "8c", 0.1118, 0.3836, 0.803], ["Br", "4b", 0, 0.1295, 0.25]], "relaxed_in": "r²SCAN+rVV10", "before_relaxation": {"source": "a calculated one from the Alexandria database", "space_group": "C222_1", "cell": {"a": 8.533, "b": 12.626, "c": 4.639}, "sites": [["Au", "4a", 0.2169, 0, 0], ["S", "8c", 0.1108, 0.3988, 0.7966], ["Br", "4b", 0, 0.1178, 0.25]]}}, "values": {"formation_energy_eV_per_atom": -0.077, "energy_above_hull_meV_per_atom": 23, "cohesive_energy_eV_per_atom": 2.94, "band_gap_eV": 1.04, "gap_is_direct": true, "least_direct_gap_eV": 1.04, "density_g_per_cm3": 5.47, "volume_Å3_per_atom": 25.86, "magnetic_order": "none", "formation_energy_with_spin_orbit_eV_per_atom": -0.074, "band_gap_with_spin_orbit_eV": 1.01, "least_direct_gap_with_spin_orbit_eV": 1.01, "dimensions_of_bonding": 2, "is_polar": false, "nearest_neighbours_Å": {"S–S": 1.94, "Au–S": 2.35, "Au–Br": 2.6}, "neighbours": {"Au": "2 S at 2.35 Å (105° apart) and 2 Br at 2.60 Å [AuS₂Br₂ square, angles 83 to 105°]", "S": "1 S at 1.94 Å and 1 Au at 2.35 Å (S–S–Au 118°)", "Br": "2 Au at 2.60 Å (109° apart)"}, "lowest_mixture_of_other_formulas": [{"formula": "AuSBr", "space_group": "R-3", "share_of_atoms": 0.75, "formation_energy_eV_per_atom": -0.133, "structure_is_from": "our own calculations"}, {"formula": "S", "share_of_atoms": 0.25}], "energy_above_that_mixture_meV_per_atom": 23}, "notes_on_the_results": {"notes": ["Through its 2 S and 2 Br, Au shares corners with 2 Au (Au–Br–Au 109°).", "The strongest bonds, judged by their lengths, form layers, and the shortest contact between those is S–Br at 3.64 Å.", "The relaxed crystal is itself among the listed phases, one from Alexandria.", "No moments survive from a start with parallel spins.", "The band gap is direct, at Γ.", "In our tests on compounds of Rh, Ir, Pd, Pt or Au with oxygen or a halogen, so narrow a gap in r²SCAN+rVV10 was typically 45 to 65% narrower than HSE06's, which may itself be too wide."]}, "run_times": {"relaxation_and_ground_state": ["The learned potential PET-MAD, first guess at the structure, which DFT may not use (8 atoms): 13 s on 4 vCPUs (Intel Xeon).", "r²SCAN+rVV10 single point, 2 runs (8 atoms): 7 s (32 k-points) and 10 s (54 k-points, spin-polarised) on 4 vCPUs (AMD EPYC).", "r²SCAN+rVV10 relaxation (8 atoms, 54 k-points, 8 steps): 28 s on 4 vCPUs (Intel Xeon).", "r²SCAN+rVV10 relaxation (8 atoms, 225 k-points, 5 steps): 12 s on 16 vCPUs (AMD EPYC).", "r²SCAN+rVV10 single point with band energies, 2 runs (8 atoms, 54 k-points): 9 s (bands at 12 k-points) and 14 s (bands at 76 k-points) on 4 vCPUs (AMD EPYC).", "r²SCAN+rVV10+SOC single point with band energies (8 atoms, 32 k-points, bands at 11 k-points): 7 s on 16 vCPUs (AMD EPYC).", "Together these used 10 vCPU-minutes."]}}